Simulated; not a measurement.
{"formula": "TlInSnCl6", "space_group": "P312", "property": "refractive index and optical absorption", "method": {"name": "r²SCAN+rVV10 by independent particles, moved to HSE06's gap, without excitons, local fields, phonons or spin–orbit coupling", "program": "dft", "known_error": "In our tests on 54 crystals with direct gaps over 1.2 eV, it missed the refractive index measured below the gap by 3% on average, while Abbe numbers were about a quarter too high, and absorption near the edge was often only half the measured."}, "notes": ["If p, d or f levels of Tl form a band edge, spin–orbit coupling mixes them, which can brighten a weak or forbidden transition, though not one that parity forbids, and can shrink the spread between polarisations.", "The onsets share the error of HSE06's gap. In our tests on ten halides of Tl or Pb, HSE06 without spin–orbit coupling missed the measured gap by 0.3 eV on average, either way.", "In our tests on five halides of Tl or Pb, HSE06's gap with the coupling was 0.4 to 1.0 eV narrower than the measured one.", "Coordinates of k are in the reciprocal axes of the conventional cell.", "The remaining notes are on the crystal's structure and ground state.", "Without spin–orbit coupling, the gap in r²SCAN+rVV10 of a halide of Tl or Pb is typically about 10% too narrow.", "With spin–orbit coupling a gap in r²SCAN+rVV10 is usually too narrow, so it needn't be nearer the real one than the gap without."], "caution": "Some of these results are doubtful; see the notes after them.", "structure": {"cell": {"a": 7.06, "c": 6.498}, "sites": [["Tl", "1a", 0, 0, 0], ["In", "1d", "1/3", "2/3", 0.5], ["Sn", "1f", "2/3", "1/3", 0.5], ["Cl", "6l", 0.033, 0.3857, 0.2719]], "relaxed_in": "r²SCAN+rVV10", "starting_structure": "a calculated one from the Alexandria database"}, "values": {"refractive_index_at_long_wavelengths": 1.92, "electronic_permittivity": 3.67, "refractive_index_at_589_nm": 1.98, "refractive_index_at_589_nm_by_polarisation": {"across c": 1.99, "along c": 1.95}, "birefringence_at_long_wavelengths": 0.037, "birefringence_at_589_nm": 0.038, "abbe_number": 20, "onset_of_direct_absorption_at_1_per_μm_eV": 3.84, "onset_above_band_gap_eV": 0.4, "onset_of_direct_absorption_at_10_per_μm_eV": 4.57, "direct_absorption_at_589_nm_per_μm": 0, "efficiency_of_an_ideal_solar_cell_0.5_μm_thick_by_direct_absorption_percent": 0.2}, "ground_state": {"method": "r²SCAN+rVV10", "program": "dft", "energy_above_hull_meV_per_atom": 53, "magnetic_order": "none"}, "notes_on_the_results": {"notes": ["Every transition is moved up by 0.66 eV, which makes the least direct gap 3.72 eV, as in HSE06. The band gap in HSE06 is 3.43 eV, and without phonons nothing is absorbed between the two.", "The transition across r²SCAN+rVV10's least direct gap, at a point near k = (0.33, 0.33, 0.24), is weak: its Kane energy 2|p|²/m is 0.05 eV, as a mean over polarisations (0.07 across c and 0.00 along c). The first transition at that point whose mean Kane energy is 1 eV or more lies 1.82 eV higher.", "Some polarisation reaches 1 per μm at 3.82 eV, and at 3.91 eV all of them do, a spread of 0.09 eV. By axis, it is first reached at 3.82 eV across c and 3.91 eV along c.", "Up to 11 eV, the mean ε₂, smoothed by 0.1 eV, has 5 peaks, of which the lowest in energy and the most prominent are 0.31 at 4.0 eV, 4.0 at 5.5 eV, 5.7 at 7.0 eV and 4.3 at 10.5 eV.", "Spin–orbit coupling, which is left out, narrows the least direct gap by 0.15 eV, and may move the onsets by as much."]}, "run_times": {"this_property": ["HSE06 single point with band energies (9 atoms, 4×4×4 k-mesh, bands at 4 k-points): 47 s on 16 vCPUs (Intel Xeon).", "r²SCAN+rVV10 single point with independent-particle optics (9 atoms, 80 k-points, 91 bands, k·p interpolation between the k-points): 54 s on 4 vCPUs (Intel Xeon).", "r²SCAN+rVV10 single point with independent-particle optics (9 atoms, 80 k-points, 1 k-point for the optics, 21 empty bands): 34 s on 4 vCPUs (Intel Xeon).", "Together these used 18 vCPU-minutes."]}}